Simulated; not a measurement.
{"formula": "Pd2P2O7", "space_group": "C2/c", "property": "lattice thermal conductivity", "of": {"temperature_K": 300}, "method": {"name": "the phonons' Boltzmann equation with three-phonon, four-phonon and isotope scattering, and wave-like tunnelling between branches, on forces from r²SCAN", "program": "The DFT code, phono3py 4.13 and FourPhonon 1.3, with our own scripts for the force constants", "known_error": "In our test of r²SCAN near 300 K on 44 crystals that are bonded in three dimensions, it lay typically 13% above single crystals' measured values and 50% above polycrystals', and one in ten was off by a factor of 2."}, "notes": ["The crystal is taken as perfectly ordered, and any mixing of its elements on one kind of site, as in a solid solution, would usually lower the conductivity, and greatly if their masses differ widely.", "The conductivity is a mean over directions, for the perfect lattice as it is at 0 K, whether or not that survives to this temperature.", "The force constants were fitted to the forces in 70 randomly displaced supercells, with Born charges found by perturbation theory with r²SCAN.", "The strongest bonds set the cubic forces' share, which says little of a loosely held atom.", "The carriers' medians are weighted by the heat that each mode carries, and that of the free path needn't be the product of the other two. These medians follow whichever modes still carry the heat, so more scattering can raise them.", "Branches are counted from the lowest at each wavevector.", "The phonons' mesh has 270 wavevectors, and a listed mode's share of the heat is that of all its equivalent wavevectors together. The modes nearest Γ also stand for the longer waves that the mesh misses, so their shares, and those of the lowest frequencies, depend on the mesh. The four-phonon rates are sampled at random, so the lifetime and share of a mode that is scattered mostly that way can be far off.", "Tunnelling between branches is in the conductivity, and is left out of the shares of the heat and of the medians.", "The grains' walls are taken to scatter every phonon. The values by axis within one grain have the bulk crystal's tunnelling.", "An element's sites are numbered in the order in which the structure lists them.", "Wavevectors q are in the reciprocal axes of the conventional cell.", "The remaining notes are on the crystal's structure and ground state.", "In our tests on compounds of Rh, Ir, Pd, Pt or Au with oxygen or a halogen, the gap in r²SCAN was typically 30 to 50% narrower than HSE06's, which may itself be too wide."], "caution": "The crystal's structure or ground state is in some doubt; see the notes after the results.", "values": {"conductivity_W_per_m_K": 7.1, "conductivity_by_axis_W_per_m_K": {"a": 9.2, "b": 5.9, "c": 6.1}, "isotopically_pure_conductivity_W_per_m_K": 7.1, "conductivity_in_100_nm_grains_W_per_m_K": 4.2, "conductivity_by_axis_within_one_100_nm_grain_W_per_m_K": {"a": 5.5, "b": 3.3, "c": 3.8}, "frequency_below_which_heat_is_carried_in_100_nm_grains_cm-1": {"50%": 63, "90%": 183}, "percent_of_heat_by_the_lowest_three_branches_in_100_nm_grains": 62, "lattice_thermal_diffusivity_mm2_per_s": 3.3, "isochoric_heat_capacity_MJ_per_m3_K": 2.14, "heat_carriers": {"median_free_path_nm": 73, "median_speed_km_per_s": 3.1, "median_lifetime_ps": 21, "percent_of_heat_capacity_that_carries_half_the_heat": 0.68}, "frequency_below_which_heat_is_carried_cm-1": {"50%": 49, "90%": 138}, "percent_of_heat_by_frequency_cm-1": {"0 to 20": 6, "20 to 40": 34, "40 to 60": 26, "60 to 80": 10, "80 to 100": 7, "100 to 120": 4, "120 to 140": 3, "140 to 160": 2, "160 to 180": 2, "180 to 200": 1, "over 200": 5}, "percent_of_heat_by_branch": {"1": 35, "2": 22, "3": 19, "4": 2, "5": 4, "6": 2, "7 to 66": 15}, "modes_that_carry_the_most_heat": [{"branch": 1, "at": "q = (0, 1/9, 1/5)", "equivalent_wavevectors": 4, "frequency_cm-1": 15, "speed_km_per_s": 3.2, "lifetime_ps": 74, "percent_of_heat": 3.9}, {"branch": 3, "at": "q = (1/3, 0, 0)", "equivalent_wavevectors": 2, "frequency_cm-1": 51, "speed_km_per_s": 5.9, "lifetime_ps": 34, "percent_of_heat": 3.9}, {"branch": 3, "at": "q = (0, 0, 1/5)", "equivalent_wavevectors": 2, "frequency_cm-1": 39, "speed_km_per_s": 4.6, "lifetime_ps": 43, "percent_of_heat": 3.0}, {"branch": 2, "at": "q = (0, 1/9, 0)", "equivalent_wavevectors": 2, "frequency_cm-1": 26, "speed_km_per_s": 3.6, "lifetime_ps": 94, "percent_of_heat": 3.0}, {"branch": 3, "at": "q = (1/3, 1/9, 0)", "equivalent_wavevectors": 4, "frequency_cm-1": 59, "speed_km_per_s": 4.7, "lifetime_ps": 22, "percent_of_heat": 2.5}, {"branch": 3, "at": "q = (0, 1/9, 0)", "equivalent_wavevectors": 2, "frequency_cm-1": 29, "speed_km_per_s": 3.9, "lifetime_ps": 66, "percent_of_heat": 2.5}, {"branch": 1, "at": "q = (0, 1/9, 0)", "equivalent_wavevectors": 2, "frequency_cm-1": 18, "speed_km_per_s": 2.6, "lifetime_ps": 140, "percent_of_heat": 2.5}, {"branch": 1, "at": "q = (1/3, 0, 0)", "equivalent_wavevectors": 2, "frequency_cm-1": 28, "speed_km_per_s": 3.5, "lifetime_ps": 63, "percent_of_heat": 2.5}], "heat_capacity_weighted_anharmonic_linewidth_percent_of_frequency": 1.4, "cubic_forces_at_classical_thermal_displacements_percent_of_harmonic": 13, "four_phonon_percent_of_heat_carrying_phonons_scattering": 28, "tunnelling_percent_of_conductivity": 4}, "structure": {"cell": {"a": 13.193, "b": 5.321, "c": 8.016, "beta": 97.72}, "sites": [["Pd", "4a", 0, 0, 0], ["Pd", "4c", 0.25, 0.25, 0], ["P", "8f", 0.1094, 0.3758, 0.2686], ["O", "4e", 0, 0.5136, 0.25], ["O", "8f", 0.1116, 0.2509, 0.0917], ["O", "8f", 0.1129, 0.1894, 0.4113], ["O", "8f", 0.1902, 0.424, 0.788]], "relaxed_in": "r²SCAN", "starting_structure": "a calculated one from the Materials Project"}, "ground_state": {"method": "r²SCAN", "program": "dft", "energy_above_hull_meV_per_atom": 0, "magnetic_order": "none"}, "notes_on_the_results": {"notes": ["The conductivity would be 45% higher without four-phonon scattering, and unchanged in the relaxation-time approximation.", "Our own correction for the longest sound waves, which phono3py's mesh samples poorly, gives 17% of the conductivity.", "Tunnelling isn't calculated again for the mean values without four-phonon scattering, with one isotope of each element and in grains, but is held at 0.30 W/(m K).", "By the fitted force constants, the lowest optical mode at Γ is 80 cm⁻¹, with 75% of its kinetic energy on Pd (51% on Pd1 and 24% on Pd2) and 23% on O (11% on O3); and the lowest mode of the waves that double the cell, at q = (0, 0, 1/2), is 56 cm⁻¹, with 45% of its kinetic energy on Pd (26% on Pd1 and 19% on Pd2), 38% on O (15% on O3 and 12% on O4) and 17% on P.", "A separate calculation of its harmonic spectrum, by frozen waves, found no imaginary mode at its own wavevectors.", "The remaining notes are on the crystal's structure and ground state.", "Learned potentials relaxed some other structures of this formula and put them higher, and DFT didn't calculate them, so one may still be lower."]}, "run_times": {"this_property": ["Drawing of randomly displaced supercells: 3 s on 4 vCPUs (AMD EPYC).", "r²SCAN single point, 74 runs: from 9 s (66 atoms, 6 k-points) to 51 s (110 atoms, 12 k-points) on 16 vCPUs (AMD EPYC), summing to 28 min.", "r²SCAN DFPT permittivity and Born charges with their ground state (22 atoms, 100 k-points, further k-points of its own for the field's response): 38 s on 16 vCPUs (AMD EPYC).", "phono3py and FourPhonon, phonon Boltzmann transport with three-phonon scattering and randomly sampled four-phonon processes, after a fit of force constants to given forces (22 atoms, 270 three-phonon q-points): 5.0 min on 16 vCPUs (AMD EPYC).", "Together these used 8.9 vCPU-hours."]}}